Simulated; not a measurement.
{"formula": "BiAlS3", "space_group": "P2_1/c", "property": "refractive index and optical absorption", "method": {"name": "r²SCAN with spin–orbit coupling, by independent particles, with the shift that would give HSE06's gap without the coupling, and without excitons, local fields or phonons", "program": "dft", "known_error": "In our tests it missed 15 measured gaps of compounds of Tl, Pb or Bi by 0.4 eV on average, mostly too low, and eight refractive indices were 4% too high."}, "notes": ["Each transition is smeared by 0.1 eV, which limits how well an onset is placed.", "The remaining notes are on the crystal's structure and ground state.", "Without spin–orbit coupling, the gap in r²SCAN+rVV10 of a compound of Pb, Bi or Po can be far wider than the real one, as it is in PbTe and Bi₂Te₃.", "With spin–orbit coupling a gap in r²SCAN+rVV10 is usually too narrow, so it needn't be nearer the real one than the gap without."], "structure": {"cell": {"a": 8.259, "b": 6.113, "c": 10.241, "beta": 113.94}, "sites": [["Bi", "4e", 0.2001, 0.2395, 0.2179], ["Al", "4e", 0.4157, 0.736, 0.9403], ["S", "4e", 0.1366, 0.6571, 0.7703], ["S", "4e", 0.3059, 0.0842, 0.9775], ["S", "4e", 0.4667, 0.5604, 0.1517]], "relaxed_in": "r²SCAN+rVV10", "starting_structure": "a calculated one from the Alexandria database"}, "values": {"refractive_index_at_long_wavelengths": 2.79, "electronic_permittivity": 7.76, "refractive_index_at_589_nm": 3.17, "refractive_index_at_589_nm_by_polarisation": {"perpendicular to the ab plane": 2.93, "along b": 3.17, "along a": 3.4}, "birefringence_at_long_wavelengths": 0.28, "birefringence_at_589_nm": 0.475, "abbe_number": null, "onset_of_direct_absorption_at_1_per_μm_eV": 2.5, "onset_above_band_gap_eV": 0.14, "onset_of_direct_absorption_at_10_per_μm_eV": 2.66, "direct_absorption_at_589_nm_per_μm": 0, "efficiency_of_an_ideal_solar_cell_0.5_μm_thick_by_direct_absorption_percent": 11.5}, "ground_state": {"method": "r²SCAN+rVV10", "program": "dft", "energy_above_hull_meV_per_atom": 51, "magnetic_order": "none"}, "notes_on_the_results": {"notes": ["Every transition is moved up by 0.48 eV, which without the coupling would make the least direct gap 3.05 eV, as in HSE06. The coupling narrows r²SCAN's least direct gap by 0.56 eV, to 2.02 eV, which the shift makes 2.50 eV. It narrows r²SCAN's band gap by 0.48 eV, and the same change turns the 2.84 eV in HSE06 into 2.36 eV.", "The polarisations' onsets lie close together: their spread, from where one reaches 1 per μm to where all do, is 0.04 eV.", "Up to 9 eV, the mean ε₂, smoothed, has peaks of 9.7 at 3.3 eV and 9.0 at 5.3 eV.", "The mean index rises by 0.6547 from 656 to 486 nm, for an Abbe number of 3.3, which doesn't count, since the crystal absorbs at or near those wavelengths.", "Sunlight (AM1.5G) offers 8.1 mA/cm² above the band gap of 2.36 eV, of which a film 500 nm thick on a mirror, with no reflection at its front, absorbs 6.1 by direct transitions. With only the radiative loss of a perfect absorber with that gap, a film's efficiency would be 11.5%.", "Without the coupling, by the same functional and shift, absorption would reach 1 per μm at 3.06 eV, which is 0.22 eV above its band gap of 2.84 eV; the spread between polarisations would be 0.12 eV; the index at 589 nm would be 2.97; the Abbe number would be 8.4; a film's efficiency would be 3.5%."]}, "run_times": {"this_property": ["r²SCAN single point (20 atoms, 24 k-points): 15 s on 4 vCPUs (AMD EPYC).", "r²SCAN single point (20 atoms, 72 k-points): 9 s on 16 vCPUs (AMD EPYC).", "r²SCAN single point with band energies, 4 runs (20 atoms, 24 k-points): from 9 s (bands at 34 k-points) to 15 s (bands at 62 k-points) on 16 vCPUs (AMD EPYC), summing to 47 s.", "HSE06 single point with band energies (20 atoms, 24 k-points, bands at 9 k-points): 42 s on 16 vCPUs (AMD EPYC).", "r²SCAN+SOC single point with band energies (20 atoms, 24 k-points, with a search for the band edges over many further k-points): 21 s on 16 vCPUs (AMD EPYC).", "r²SCAN+SOC single point with independent-particle optics (20 atoms, 64 k-points, 512-point k-mesh for the optics, 174 empty bands): 38 min on 16 vCPUs (AMD EPYC).", "r²SCAN single point with independent-particle optics (20 atoms, 64 k-points, 512-point k-mesh for the optics, 87 empty bands): 3.1 min on 16 vCPUs (AMD EPYC).", "r²SCAN single point with independent-particle optics (20 atoms, 36 k-points, 87 empty bands): 11 min on 4 vCPUs (AMD EPYC).", "Together these used 12 vCPU-hours."]}}